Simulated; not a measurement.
{"formula": "CuGa3", "space_group": "P4/mmm", "property": "relaxed structure and formation energy", "method": {"name": "r²SCAN", "program": "dft", "known_error": "On alloys and other crystals with few anions or none in our tests, it missed measured formation enthalpies by 0.05 eV per atom and volumes by 1.5% on average. Its competing phases and elements may have used any of our builds. Put on one zero, their energies agreed within 0.13 meV per atom in nine of ten, but about one magnetic run in fifty ended in another state."}, "notes": ["A learned potential took the relaxation's first steps, and DFT finished it. No distortion of lower symmetry was looked for, except any that an order of spins or orbitals brings, so the crystal may be unstable against one.", "The hull is built from a list of measured and predicted phases of these elements, in the same method. Most of those were relaxed by a learned potential and then loosely by DFT, which in a few left the potential's cell as it was.", "In our tests the cohesive energies of 22 transition metals missed by 0.4 eV per atom on average, and a compound carries its elements' errors in proportion.", "The states at the Fermi level are averaged over about 0.1 eV.", "A label such as Ga1 counts that element's sites, in the structure's order.", "The formation energy is relative to fcc Cu and α-Ga."], "structure": {"cell": {"a": 2.818, "c": 7.784}, "sites": [["Cu", "1a", 0, 0, 0], ["Ga", "1b", 0, 0, 0.5], ["Ga", "2h", 0.5, 0.5, 0.2174]], "relaxed_in": "r²SCAN", "before_relaxation": {"source": "a calculated one from the Alexandria database", "space_group": "P4/mmm", "cell": {"a": 2.88, "c": 7.834}, "sites": [["Cu", "1a", 0, 0, 0], ["Ga", "1b", 0, 0, 0.5], ["Ga", "2h", 0.5, 0.5, 0.2169]]}}, "values": {"formation_energy_eV_per_atom": 0.065, "energy_above_hull_meV_per_atom": 140, "cohesive_energy_eV_per_atom": 3.04, "band_gap_eV": 0.0, "states_at_fermi_level_per_eV_per_atom": 0.29, "unenhanced_sommerfeld_coefficient_mJ_per_K2_per_mol_of_atoms": 0.69, "density_g_per_cm3": 7.32, "volume_Å3_per_atom": 15.46, "magnetic_order": "none", "dimensions_of_bonding": 3, "is_polar": false, "nearest_neighbours_Å": {"Cu–Ga": 2.61, "Ga–Ga": 2.82}, "neighbours": {"Cu": "8 Ga at 2.61 Å and 4 Cu at 2.82 Å [cuboctahedron]", "Ga1": "12 Ga (4 at 2.82 and 8 at 2.97 Å) [cuboctahedron]", "Ga2": "4 Cu at 2.61 Å and 8 Ga (4 at 2.82 and 4 at 2.97 Å)"}, "lowest_mixture_of_other_formulas": [{"formula": "CuGa2", "space_group": "Fm-3m", "share_of_atoms": 0.75, "formation_energy_eV_per_atom": -0.099, "structure_is_by_analogy": true}, {"formula": "Ga", "share_of_atoms": 0.25}], "energy_above_that_mixture_meV_per_atom": 140}, "notes_on_the_results": {"notes": ["Another structure of this formula, one from Alexandria in space group Immm, lies 98 meV per atom below the crystal. That structure has a formation energy of −0.033 eV per atom and 16.6 Å³ per atom, and is listed with 8 atoms in its primitive cell. On its own mesh of k-points, that structure's gap is zero in r²SCAN.", "The CuGa₂ in the mixture lies 21 meV per atom below a measured form, which is in space group P4/mmm (COD 1524302).", "No moments survive from a start with parallel spins."]}, "run_times": {"relaxation_and_ground_state": ["The learned potential PET-MAD, first guess at the structure, which DFT may not use (4 atoms): 10 s on 4 vCPUs (Intel Xeon).", "r²SCAN single point, 3 runs (4 atoms): from 4 s (486 k-points, light settings) to 7 s (128 k-points, spin-polarised) on 4 vCPUs (Intel Xeon), summing to 17 s.", "r²SCAN relaxation (4 atoms, 588 k-points, 6 steps): 12 s on 4 vCPUs (Intel Xeon).", "r²SCAN relaxation (4 atoms, 3,468 k-points, 6 steps): 9 s on 16 vCPUs (Intel Xeon).", "r²SCAN single point with band energies (4 atoms, 726 k-points, bands at 328 k-points): 11 s on 4 vCPUs (Intel Xeon).", "Together these used 5.7 vCPU-minutes."]}}